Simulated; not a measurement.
{"formula": "C2H10AlB5N2O10", "space_group": "Pc", "property": "band gap under pressure", "method": {"name": "r²SCAN+rVV10, from cells of slightly less and more volume with the shape and atoms relaxed, at 0 K", "program": "dft", "known_error": "In our tests of r²SCAN on nine mostly stiff crystals without moments, the gap's dE/d ln V was on average 1.0 eV from the measured one and its dE/dP 7 meV per GPa, though a soft crystal's error per GPa can be many times that."}, "notes": ["The remaining notes are on the crystal's structure and ground state.", "The gap in r²SCAN+rVV10 is typically 20 to 30% too narrow, by our tests."], "structure": {"cell": {"a": 6.657, "b": 7.963, "c": 10.382, "beta": 98.04}, "sites": [["N", "2a", 0, 0.1068, 0], ["N", "2a", 0.0525, 0.3129, 0.6808], ["H", "2a", 0.0783, 0.0692, 0.7558], ["H", "2a", 0.0804, 0.4362, 0.7072], ["H", "2a", 0.1519, 0.1141, 0.043], ["H", "2a", 0.1384, 0.2826, 0.6074], ["H", "2a", 0.2591, 0.2128, 0.8336], ["H", "2a", 0.8017, 0.2205, 0.8511], ["H", "2a", 0.9085, 0.1346, 0.0718], ["H", "2a", 0.8992, 0.3048, 0.6435], ["H", "2a", 0.9636, -0.012, 0.9663], ["H", "2a", 0.9856, 0.3561, 0.9359], ["Al", "2a", 0.5016, 0.1953, 0.4801], ["B", "2a", 0.105, 0.262, 0.3686], ["B", "2a", 0.3682, 0.3158, 0.2167], ["B", "2a", 0.5589, 0.12, 0.0944], ["B", "2a", 0.5964, 0.4566, 0.6666], ["B", "2a", 0.7413, 0.2931, 0.2765], ["C", "2a", 0.0998, 0.1976, 0.7926], ["C", "2a", 0.9604, 0.2311, 0.8937], ["O", "2a", 0.169, 0.3202, 0.2572], ["O", "2a", 0.2377, 0.2118, 0.474], ["O", "2a", 0.3749, 0.1781, 0.1217], ["O", "2a", 0.406, 0.4765, 0.1585], ["O", "2a", 0.5387, 0.2799, 0.3271], ["O", "2a", 0.5712, -0.013, 0.4945], ["O", "2a", 0.6296, 0.3056, 0.6107], ["O", "2a", 0.7355, 0.1729, 0.1679], ["O", "2a", 0.7615, 0.4629, 0.2321], ["O", "2a", 0.9022, 0.2482, 0.3795]], "relaxed_in": "r²SCAN+rVV10", "starting_structure": "a measured one from the Crystallography Open Database"}, "values": {"gap_slope_with_pressure_meV_per_GPa": 159, "gap_slope_with_log_volume_eV": -5.31, "least_direct_gap_slope_with_log_volume_eV": -5.31, "hydrostatic_bulk_modulus_GPa": 33.4}, "ground_state": {"method": "r²SCAN+rVV10", "program": "dft", "energy_above_hull_meV_per_atom": 46, "band_gap_eV": 5.89, "magnetic_order": "none"}, "notes_on_the_results": {"notes": ["With 2% less and more volume (steps of 0.02 in ln V), and the shape and atoms relaxed, the pressure changes by +0.68 and −0.65 GPa, which is a bulk modulus of 33.4 GPa. Each 1% of volume changes a by 0.03%, b by 0.67% and c by 0.27%, and the angles too.", "The r²SCAN+rVV10 gap changes by +103 meV when squeezed and by −109 meV when stretched, so dE/d ln V is −5.31 eV and dE/dP is 158.9 meV per GPa.", "The gap stays direct, so the least direct gap has nearly the same slope."]}, "run_times": {"this_property": ["r²SCAN+rVV10 relaxation in a fixed cell, 9 runs (60 atoms, 80 k-points): from 30 s (1 step) to 1.8 min (8 steps) on 16 vCPUs (AMD EPYC), summing to 11 min.", "r²SCAN+rVV10 single point with band energies, 3 runs (60 atoms, 24 k-points, bands at 47 k-points): 30 to 35 s each on 16 vCPUs (AMD EPYC), summing to 97 s.", "Together these used 3.4 vCPU-hours."]}}